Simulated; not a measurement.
{"formula": "Sr2MgSn2", "space_group": "C2/m", "property": "relaxed structure and formation energy", "method": {"name": "r²SCAN", "program": "dft", "known_error": "On alloys and other crystals with few anions or none in our tests, it missed measured formation enthalpies by 0.05 eV per atom and volumes by 1.5% on average. Its competing phases and elements may have used any of our builds. Put on one zero, their energies agreed within 0.13 meV per atom in nine of ten, but about one magnetic run in fifty ended in another state."}, "notes": ["A learned potential took the relaxation's first steps, and DFT finished it. No distortion of lower symmetry was looked for, except any that an order of spins or orbitals brings, so the crystal may be unstable against one.", "The values with spin–orbit coupling rest on a further run, with no atom moved. All the others leave it out.", "The hull is built from a list of measured and predicted phases of these elements, in the same method. Most of those were relaxed by a learned potential and then loosely by DFT, which in a few left the potential's cell as it was.", "The states at the Fermi level are averaged over about 0.1 eV.", "A label such as Sr1 counts that element's sites, in the structure's order.", "The formation energy is relative to fcc Sr (ferromagnetic in r²SCAN, unlike the real metal; the moments lower that metal by about 8 meV per Sr atom), hcp Mg and grey Sn.", "Our list of phases has no other structure of this formula, so none was compared.", "r²SCAN puts grey tin, the reference for Sn, about 0.1 eV per atom too far below white tin, the metal (against the real difference in Mehl et al., arXiv:2010.07168). So a metal's formation energy can be about 0.1 eV too high for each Sn atom, as our fit to measured intermetallics also finds, with a wide scatter. That changes its energy above the hull only where elemental Sn is a competing phase."], "values": {"formation_energy_eV_per_atom": -0.682, "energy_above_hull_meV_per_atom": 37, "cohesive_energy_eV_per_atom": 3.05, "band_gap_eV": 0.0, "states_at_fermi_level_per_eV_per_atom": 0.1, "unenhanced_sommerfeld_coefficient_mJ_per_K2_per_mol_of_atoms": 0.24, "density_g_per_cm3": 4.55, "volume_Å3_per_atom": 31.9, "magnetic_order": "none", "formation_energy_with_spin_orbit_eV_per_atom": -0.683, "band_gap_with_spin_orbit_eV": 0.0, "states_at_fermi_level_with_spin_orbit_per_eV_per_atom": 0.11, "dimensions_of_bonding": 3, "is_polar": false, "nearest_neighbours_Å": {"Mg–Sn": 2.95, "Sr–Sn": 3.44}, "neighbours": {"Sr1": "6 Sn (2 at 3.45 and 4 at 3.57 Å), 4 Mg (2 at 3.55, 1 at 3.62 and 1 at 3.71 Å) and 5 Sr at 4.12 to 4.39 Å [1 more Sn at 4.02 Å]", "Sr2": "6 Sn (3 at 3.44, 2 at 3.58 and 1 at 3.62 Å), 7 Sr at 3.87 to 4.39 Å and 2 Mg at 3.88 Å", "Mg": "4 Sn (2 at 2.95, 1 at 2.96 and 1 at 3.00 Å), 6 Sr at 3.55 to 3.88 Å and 2 Mg at 3.80 Å", "Sn1": "3 Mg (2 at 2.95 and 1 at 3.00 Å), 1 Sn at 2.96 Å and 5 Sr (1 at 3.44 and 4 at 3.57 Å) [1 more Sr at 4.02 Å]", "Sn2": "1 Mg at 2.96 Å, 1 Sn at 3.03 Å and 7 Sr at 3.44 to 3.62 Å"}, "lowest_mixture_of_other_formulas": [{"formula": "SrMgSn", "space_group": "Pnma", "share_of_atoms": 0.6, "formation_energy_eV_per_atom": -0.667, "structure_is_from": "the Materials Project"}, {"formula": "SrSn", "space_group": "Cmcm", "share_of_atoms": 0.4, "formation_energy_eV_per_atom": -0.795, "structure_is_from": "the Materials Project"}], "energy_above_that_mixture_meV_per_atom": 37}, "structure": {"cell": {"a": 12.314, "b": 5.018, "c": 11.842, "beta": 119.32}, "sites": [["Sr", "4i", 0.0026, 0, 0.1752], ["Sr", "4i", 0.1798, 0, 0.5997], ["Mg", "4i", 0.282, 0, 0.1331], ["Sn", "4i", 0.3619, 0, 0.9314], ["Sn", "4i", 0.4815, 0, 0.6175]], "relaxed_in": "r²SCAN", "before_relaxation": {"source": "a calculated one from the Alexandria database", "space_group": "C2/m", "cell": {"a": 12.337, "b": 5.038, "c": 11.85, "beta": 119.04}, "sites": [["Sr", "4i", 0.0026, 0, 0.1746], ["Sr", "4i", 0.1805, 0, 0.6001], ["Mg", "4i", 0.2823, 0, 0.1341], ["Sn", "4i", 0.3612, 0, 0.93], ["Sn", "4i", 0.4801, 0, 0.6175]]}}, "notes_on_the_results": {"notes": ["The relaxed crystal is itself among the listed phases, one from Alexandria.", "No moments survive from a start with parallel spins.", "It has no gap, as the valence and conduction bands overlap, by at least 0.30 eV.", "With spin–orbit coupling it has no gap, as the valence and conduction bands overlap by at least 0.25 eV. Without it there is none, as they overlap by at least 0.30 eV. The two overlaps come from different k-points, so a change in them needn't all be the coupling's."]}, "run_times": {"relaxation_and_ground_state": ["The learned potential PET-MAD, first guess at the structure, which DFT may not use (10 atoms): 11 s on 4 vCPUs (Intel Xeon).", "r²SCAN single point, 2 runs (10 atoms): 12 s (120 k-points, light settings) and 17 s (30 k-points, spin-polarised) on 4 vCPUs (AMD EPYC).", "r²SCAN single point, 2 runs (10 atoms): 11 s (300 k-points) and 11 s (120 k-points, spin-polarised, light settings) on 16 vCPUs (AMD EPYC).", "r²SCAN relaxation (10 atoms, 144 k-points, 6 steps): 16 s on 16 vCPUs (AMD EPYC).", "r²SCAN single point with band energies, 3 runs (10 atoms, 160 k-points): from 10 s (bands at 40 k-points) to 18 s (bands at 241 k-points) on 16 vCPUs (AMD EPYC), summing to 44 s.", "r²SCAN single point with density of states (10 atoms, 81 k-points, 648-point k-mesh for the density of states): 11 s on 16 vCPUs (AMD EPYC).", "r²SCAN+SOC single point with density of states (10 atoms, 81 k-points, 648-point k-mesh for the density of states): 49 s on 16 vCPUs (AMD EPYC).", "r²SCAN+SOC single point with band energies (10 atoms, 81 k-points, bands at 12 k-points): 14 s on 16 vCPUs (AMD EPYC).", "Together these used 44 vCPU-minutes."]}}